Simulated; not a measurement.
{"formula": "Bi2O2(TeO3)", "space_group": "Aem2", "property": "second-order optical susceptibility", "method": {"name": "r²SCAN perturbation theory to third order, for the electrons at low frequency with the ions held, on the structure from r²SCAN+rVV10", "program": "The DFT code, with our own scripts for the figures over directions", "known_error": "In our tests on 17 crystals with gaps over 1.5 eV in r²SCAN, a main entry was typically 15% from the one measured with infrared light and at worst 3 times it, in NaNO₂, and small entries were far rougher."}, "notes": ["The response has local fields but no excitons, and keeps r²SCAN's own gap, which is about 2.6 eV on its k-mesh, though a mesh can miss the band edges.", "d is half of χ⁽²⁾, in Voigt's notation with x, y and z along a, b and c. Symmetry, and Kleinman's at low frequency, gives the entries that aren't listed, and all change sign in the inverted crystal.", "A powder's d is Kurtz and Perry's root mean square over orientations, which ignores phase matching. The largest d is a size, without its sign.", "Where a cation has a lone pair, as Pb, Bi and Sn can, r²SCAN can greatly overstate the polar distortion, as it did in PbTiO₃ and Sn₂P₂S₆.", "The tests that give the known error had no compound of Bi.", "The values leave out spin–orbit coupling.", "The remaining notes are on the crystal's structure and ground state.", "Without spin–orbit coupling, a wide gap in r²SCAN+rVV10 of an oxide of Bi is typically within about 10% of the measured edge of absorption."], "values": {"powder_d_pm_per_V": 4.0, "largest_d_with_pump_and_harmonic_polarised_alike_pm_per_V": 6.43, "light_polarised_for_that_d": "at θ = 28° from z and φ = 90° from x", "d_pm_per_V": {"d33": 6.26, "d32": 3.62, "d31": -3.35}, "refractive_indices_for_light_polarised": {"along a": 2.24, "along b": 2.266, "along c": 2.305}, "miller_ratio_pm_per_V": 0.056}, "measured": ["Measured: refractive index 2.46 (smirnite, at 589 nm, greatest principal value).", "Measured: refractive index 2.35 (smirnite, at 589 nm, least principal value).", "Measured: refractive index 2.36 (smirnite, at 589 nm, middle principal value)."], "structure": {"cell": {"a": 11.541, "b": 16.442, "c": 5.497}, "sites": [["Bi", "4c", 0.1208, 0.25, 0], ["Bi", "4c", 0.3763, 0.25, 0.4821], ["Bi", "8d", 0.1088, 0.085, 0.4682], ["Te", "8d", 0.3685, 0.0797, 0.9602], ["O", "4a", 0, 0, 0.2671], ["O", "4c", 0.2095, 0.25, 0.3492], ["O", "8d", 0.0186, 0.1606, 0.1884], ["O", "8d", 0.2349, 0.0454, 0.1214], ["O", "8d", 0.2965, 0.1593, 0.7682], ["O", "8d", 0.4336, 0.1449, 0.2061]], "relaxed_in": "r²SCAN+rVV10", "starting_structure": "a measured one from the Crystallography Open Database"}, "ground_state": {"method": "r²SCAN+rVV10", "program": "dft", "energy_above_hull_meV_per_atom": 0, "magnetic_order": "none"}, "notes_on_the_results": {"notes": ["Miller's ratio is the powder's d over the cube of the mean linear susceptibility. The run bounds its own numerical error at 0.06 pm/V in an entry of d."]}, "run_times": {"this_property": ["r²SCAN DFPT Raman tensors and χ⁽²⁾ with their ground state (32 atoms, 50 k-points, 256-point k-mesh for the field's response in a reduced basis): 36 min on 32 vCPUs (AMD EPYC)."]}}